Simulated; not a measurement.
{"formula": "CaCu4Al2", "space_group": "I4/mmm", "property": "optical response and colour of a metal", "method": {"name": "r²SCAN", "program": "dft", "known_error": "In our tests on 21 metals, its reflectance near 633 nm missed the measured one by 4 percentage points in the median, but by 19 to 28 in copper, TiN and AuAl₂, and in an earlier test by 38 in VN."}, "notes": ["The spectrum is that of independent particles, without local fields or spin–orbit coupling. The free electrons' damping isn't calculated, but taken as 0.1 eV. The transitions between bands are smeared by 0.1 eV, and their lifetimes, which would smooth peaks and dips, are left out.", "A reflectance is a flat surface's at normal incidence, and the colour is that of its mirror reflection in daylight. They and ε are means over polarisations. The film is free-standing and has that mean ε, and the sunlight is AM1.5G. The sphere is far smaller than the wavelength, and a value for a range is a mean over photon energy. The dip is the lowest clear local minimum from 390 to 750 nm, and its place is only rough.", "r²SCAN puts the filled d bands of Cu too high, so any transitions from them begin too low, in a true metal by some tenths of an eV.", "The lowest plasmon is taken as the first energy at which ε₁ rises through zero with an ε₂ under 2, or under 5 if that zero is sharp. The strongest peak of energy loss can lie far higher. Over 8 eV ε₁ often grazes zero, so the plasmon can be many eV wide, and another zero could have counted. Its energy hasn't been tested against measurement."], "structure": {"cell": {"a": 6.352, "c": 5.164}, "sites": [["Ca", "2a", 0, 0, 0], ["Cu", "8h", 0.309, 0.309, 0], ["Al", "4d", 0, 0.5, 0.25]], "relaxed_in": "r²SCAN", "starting_structure": "a calculated one from the Alexandria database"}, "values": {"unscreened_plasma_energy_of_free_electrons_eV": 5.71, "least_unscreened_plasma_energy_over_polarisations_eV": 5.04, "polarisation_of_plasmon_and_onset": "across c", "lowest_plasmon_eV": 13.4, "interband_onset_eV": null, "reflectance_percent": {"450 nm": 57, "550 nm": 51, "633 nm": 66, "650 nm": 67}, "permittivity_at_633_nm": {"ε1": -10, "ε2": 14}, "dip_in_reflectance": {"wavelength_nm": 530, "reflectance_percent": 49}, "interband_ε2": {"0.5 eV": 76, "0.75 eV": 63, "1 eV": 30, "1.25 eV": 18, "1.5 eV": 24, "2 eV": 13, "3 eV": 13, "5 eV": 5.6}, "plasmonic_quality_−ε1/ε2_at_633_nm": 0.74, "colour_CIELAB": {"L*": 79, "a*": 11, "b*": -2, "C*": 11}, "sunlight_absorbed_by_an_opaque_piece_percent": 32, "daylight_through_a_10_nm_film_percent": 32, "width_of_hyperbolic_range_eV": 0.0, "absorption_of_a_small_sphere_in_water_um2_per_um3": {"400 to 700 nm": 18, "700 to 1350 nm": 4.5}, "mean_interband_ε2_from_800_to_2500_nm": 40}, "ground_state": {"method": "r²SCAN", "program": "dft", "energy_above_hull_meV_per_atom": 30, "magnetic_order": "none"}, "notes_on_the_results": {"notes": ["The free electrons' plasma energy is 5.71 eV (6.0 across c and 5.0 along c). The plasmon is given for light polarised across c, where the crystal conducts best. With the transitions between bands, the lowest plasmon lies at 13.40 eV, where that polarisation's ε₁ rises through zero and ε₂, with the free electrons' part, is 0.70.", "Up to 8 eV, the mean ε₂ of the transitions between bands has a local peak of 16 at 2.6 eV. For light polarised across c, the ε₂ of the transitions between bands is already over 1 at 0.3 eV, the lowest energy that is looked at, so no onset is given. A clear window, in which it stays under 1 just above the plasmon, is looked for only where the plasmon lies under 5 eV.", "At 633 nm, depending on the polarisation, it reflects 68% across c and 62% along c, a contrast of 6 points.", "Between 0.5 and 5 eV, a small sphere of it in water absorbs with its most prominent peak at 2.23 eV, where its cross-section for each volume is 21 μm² per μm³ and ε is −4.1 + 11i for the polarisation that absorbs most. By 5 eV that cross-section has risen further, to 95. The sphere's plasmon needs ε₁ near −3.5 and a small ε₂.", "From 2.38 eV to 2.64 eV, ε₁ is negative for one polarisation and positive for another. But to count as hyperbolic it has to be larger in size than ε₂ in both, and no such range is 0.05 eV wide. Within that stretch it comes nearest at 2.52 eV, where ε is −4.2 + 17i across c and 0.92 + 15i along c."]}, "run_times": {"this_property": ["r²SCAN single point with independent-particle optics (7 atoms, 9×9×9 k-mesh, 86 bands, k·p interpolation between the k-points): 69 s on 4 vCPUs (AMD EPYC)."]}}